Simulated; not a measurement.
{"material": "amorphous SiO₂/largely crystalline HfO₂ with an oxide layer of 50% Nb and 50% Sn", "family": "dipole layers between amorphous silica and largely crystalline hafnia", "design": {"dopant": "Sn", "codopant": "Nb", "share": 50}, "added_cations_1e14_per_cm2": {"Nb": 3.63, "Sn": 3.63}, "method": "Learned potentials made this structure. NEP89 quenched the two films, and PET-MAD relaxed them, and then, with every mass set to 25 u, melted the middle of the stack at 5000 K, held it at 3200 K for 4.5 ps, cooled it to 1400 K in 9 ps and then to 100 K, and relaxed it. r²SCAN at 500 eV (PAW, Γ point, dipole correction) then relaxed it for up to 12 steps, towards 0.12 eV/Å. Atoms tagged 0 stayed where the potentials put them, and those tagged 2 moved as one body. The undoped stacks' and crystalline oxides' values were calculated beforehand in the DFT code, with the same PAW files. A threshold shift is the vacuum step of a blank, which is the same stack with a layer of HfO₂, less this stack's.", "check_against_measurements": "This method missed its check: for six elements, differences between mean shifts were 0.32 V off, where 0.25 was allowed and predicting no change gives 0.44. That supports a large change's direction, and not its size. The other quantities are unchecked. No measured shift was compared for Nb. No measured shift was compared for Sn.", "limits": "There is no silicon channel, gate metal or fixed charge, and the layer was put at the interface by hand. The potentials have no explicit long-range electrostatics. PET-MAD's energies favour large dipoles more than r²SCAN's do, so it probably exaggerates differences between layers. The slab's free faces can set its gap. The melt's height is fixed by an assumed volume for each oxide, which the added thickness mostly repeats.", "note": "This is one small glass. Its step scatters from glass to glass by 0.6 to 1.2 V, depending on the layer, so only the mean of many is a prediction. A state's shares are as the DFT code divides it among the atoms, and another division would give other shares.", "zero_of_the_shifts": "The blank only adds HfO₂ to HfO₂, which should shift nothing, yet its vacuum step lies 0.26 ± 0.05 V from that of the stack with no layer, for an unknown cause. So the zero of these shifts is unsure by about that much, and those from the blank were mostly more negative than the measured ones. This layer's mean shift is negative from the blank and positive from the stack with no layer, so the calculation doesn't show which way it moves a threshold.", "threshold_shift_of_all_cells_V": {"mean": -0.095, "standard_error": 0.073, "cells": 119, "mean_from_the_stack_with_no_layer": 0.182}, "r2SCAN": {"vacuum_step_hafnia_less_silica_eV": -1.828, "slab_gap_eV": 3.29, "highest_filled_state_shares": {"O": 0.96, "Si": 0.0, "Hf": 0.02, "Nb": 0.01, "Sn": 0.01}, "lowest_empty_state_shares": {"O": 0.33, "Si": 0.01, "Hf": 0.03, "Nb": 0.58, "Sn": 0.05}, "threshold_shift_V": 0.327, "largest_force_left_eV_per_angstrom": 0.374, "dopants": {"Nb": {"effective_coordination_number": 4.69, "oxygen_bond_angstrom": 1.925, "share_of_its_oxygens_on_Si": 0.29, "share_of_its_oxygens_on_Hf": 0.35}, "Sn": {"effective_coordination_number": 5.04, "oxygen_bond_angstrom": 2.027, "share_of_its_oxygens_on_Si": 0.17, "share_of_its_oxygens_on_Hf": 0.61}}, "Si_O_Si_bridges": 44, "oxygens_on_one_Si": 8, "O_O_bonds": 0}, "structure_from_the_learned_potentials": {"cell_angstrom": [10.5, 10.5, 30.0], "elements": "O Si O O O O Si O O O Si O O O Si O O Si O Si O Si O O O Si O Si Si O Si Si O O O O Si O O O O O Si O O O O O Si Si Si Si O O O O O O O O Si O O Si Si Si O O Si O Si O O Hf O Hf Hf Hf Hf O Hf O Hf Hf O O Hf O Hf O Hf O Hf O O Hf O O O Hf O Hf O O O O O O O O O O Hf O O O O O O O O O O O Hf Hf Hf O Hf O O Hf O O O O Hf O Hf O Hf O O O O Nb Nb O O Sn O O O O O Sn O O O Sn O O O O Sn O O Nb O Nb", "tags": "01010000100110100100010101110100001000111101111011010101101111101001001111221122122112121211222211111221222112212122211112221221111212111222212111111111111111111111111111", "positions_angstrom": [[2.121, 7.28, 5.467], [6.349, 8.679, 10.16], [10.264, 1.556, 8.202], [3.092, 3.034, 12.4], [2.691, 8.242, 7.956], [8.355, 8.876, 7.022], [4.831, 10.38, 6.351], [0.05, 10.174, 6.241], [8.657, 4.044, 12.328], [6.27, 8.581, 8.589], [0.687, 0.964, 6.978], [9.638, 2.175, 13.964], [1.46, 2.682, 10.21], [10.127, 7.461, 5.838], [0.175, 7.201, 11.302], [0.096, 8.623, 8.254], [5.405, 4.219, 6.617], [6.114, 5.664, 10.25], [1.073, 3.748, 7.807], [0.381, 2.865, 8.961], [3.674, 9.359, 5.772], [8.908, 4.576, 10.793], [3.021, 3.514, 5.944], [7.567, 9.328, 13.011], [0.8, 4.905, 5.483], [4.911, 5.946, 12.889], [9.518, 9.928, 18.994], [3.552, 3.454, 13.906], [0.868, 6.426, 6.051], [6.603, 7.163, 10.652], [1.425, 3.586, 6.232], [3.498, 0.993, 8.573], [4.831, 1.484, 5.877], [4.603, 10.494, 7.943], [5.158, 5.197, 11.459], [6.742, 6.724, 6.86], [9.913, 8.779, 6.792], [4.023, 2.496, 8.175], [3.386, 0.67, 10.169], [9.762, 5.936, 10.933], [4.271, 10.037, 17.136], [0.32, 8.071, 16.283], [6.857, 8.356, 7.103], [7.595, 9.65, 10.466], [1.125, 7.075, 12.607], [9.653, 3.595, 9.737], [7.454, 4.781, 10.139], [1.055, 6.288, 7.669], [2.47, 7.943, 12.919], [8.548, 9.555, 11.761], [1.317, 7.613, 8.559], [10.257, 0.9, 13.169], [0.813, 2.128, 5.828], [9.713, 8.473, 11.473], [2.126, 0.716, 7.721], [4.543, 2.372, 14.621], [4.314, 4.849, 13.904], [6.137, 9.443, 6.107], [8.994, 7.158, 14.251], [1.301, 7.339, 10.123], [3.819, 10.138, 11.372], [0.646, 3.86, 12.557], [2.576, 9.229, 11.895], [5.452, 5.758, 7.23], [9.78, 3.725, 13.459], [3.242, 7.932, 6.439], [4.287, 6.706, 6.623], [4.971, 9.201, 10.773], [4.372, 2.923, 6.632], [5.309, 5.519, 8.837], [1.599, 2.735, 11.839], [9.271, 0.483, 11.975], [4.356, 1.912, 20.535], [7.86, 5.826, 19.101], [2.54, 3.349, 22.512], [4.29, 4.763, 22.998], [4.478, 5.918, 18.901], [9.452, 3.092, 20.466], [4.29, 10.01, 23.011], [6.044, 5.875, 22.718], [6.163, 8.367, 20.445], [9.539, 3.345, 22.516], [0.79, 4.76, 22.998], [2.582, 8.165, 20.488], [8.433, 5.508, 17.03], [2.54, 0.623, 22.715], [9.585, 8.39, 20.426], [4.289, 8.636, 24.483], [9.073, 3.5, 16.876], [7.786, 3.387, 24.471], [4.208, 0.29, 19.062], [2.344, 8.405, 14.454], [9.541, 2.094, 24.1], [2.539, 8.597, 22.528], [4.287, 3.391, 24.469], [0.791, 10.008, 23.011], [2.749, 0.348, 15.075], [7.809, 4.521, 20.82], [0.543, 1.91, 20.216], [0.77, 5.742, 19.251], [6.175, 9.674, 18.834], [7.792, 4.761, 23.001], [0.79, 6.195, 24.529], [7.784, 9.776, 20.872], [4.291, 0.952, 24.528], [6.037, 3.35, 22.514], [6.038, 8.598, 22.528], [0.744, 4.426, 20.865], [5.998, 0.873, 15.75], [0.791, 0.95, 24.53], [0.793, 3.389, 24.469], [5.243, 8.956, 14.792], [2.54, 7.342, 24.107], [4.206, 4.433, 20.711], [7.796, 6.194, 24.531], [9.54, 0.618, 22.72], [6.042, 0.623, 22.717], [4.328, 6.812, 17.132], [7.865, 7.22, 20.671], [0.856, 5.449, 16.952], [0.762, 7.185, 20.756], [9.542, 5.873, 22.714], [9.538, 8.594, 22.526], [4.29, 6.196, 24.527], [5.934, 3.169, 20.334], [7.789, 10.008, 23.013], [6.041, 2.098, 24.098], [8.649, 1.854, 17.906], [2.559, 2.984, 20.345], [7.711, 1.956, 20.442], [0.799, 9.718, 20.879], [2.541, 2.099, 24.097], [4.369, 9.705, 20.834], [2.539, 5.875, 22.713], [2.226, 4.174, 18.742], [3.96, 3.494, 16.958], [7.76, 0.487, 19.052], [7.791, 0.949, 24.533], [9.542, 7.341, 24.107], [0.79, 8.636, 24.483], [6.042, 7.344, 24.109], [4.456, 7.188, 20.52], [7.786, 8.635, 24.485], [5.821, 1.775, 18.417], [0.539, 2.748, 16.849], [5.575, 2.506, 16.564], [1.952, 3.861, 16.753], [9.624, 6.944, 18.892], [1.162, 1.308, 12.481], [9.775, 6.434, 15.856], [2.59, 1.519, 18.855], [3.801, 7.09, 12.667], [6.258, 7.075, 18.764], [2.525, 6.647, 19.089], [6.104, 4.528, 18.842], [7.19, 7.976, 14.346], [7.274, 8.204, 16.324], [9.539, 4.257, 18.83], [4.437, 0.349, 12.713], [5.414, 8.436, 16.921], [2.531, 9.464, 19.012], [6.26, 6.482, 13.533], [10.464, 10.211, 14.251], [9.71, 4.474, 14.916], [0.928, 0.272, 19.031], [2.26, 3.666, 14.891], [0.924, 0.08, 17.042], [1.165, 9.554, 15.541], [7.1, 3.4, 16.212], [4.496, 0.211, 14.619]]}, "structure_after_r2SCAN": {"cell_angstrom": [10.5, 10.5, 30.0], "elements": "O Si O O O O Si O O O Si O O O Si O O Si O Si O Si O O O Si O Si Si O Si Si O O O O Si O O O O O Si O O O O O Si Si Si Si O O O O O O O O Si O O Si Si Si O O Si O Si O O Hf O Hf Hf Hf Hf O Hf O Hf Hf O O Hf O Hf O Hf O Hf O O Hf O O O Hf O Hf O O O O O O O O O O Hf O O O O O O O O O O O Hf Hf Hf O Hf O O Hf O O O O Hf O Hf O Hf O O O O Nb Nb O O Sn O O O O O Sn O O O Sn O O O O Sn O O Nb O Nb", "tags": "01010000100110100100010101110100001000111101111011010101101111101001001111221122122112121211222211111221222112212122211112221221111212111222212111111111111111111111111111", "positions_angstrom": [[2.121, 7.28, 5.467], [6.432, 8.664, 10.144], [10.264, 1.556, 8.202], [3.196, 2.985, 12.25], [2.691, 8.242, 7.956], [8.355, 8.876, 7.022], [4.831, 10.38, 6.351], [0.05, 10.174, 6.241], [8.669, 3.907, 12.262], [6.27, 8.581, 8.589], [0.687, 0.964, 6.978], [9.758, 2.049, 13.862], [1.513, 2.618, 10.128], [10.127, 7.461, 5.838], [0.252, 7.154, 11.338], [0.096, 8.623, 8.254], [5.405, 4.219, 6.617], [6.152, 5.645, 10.216], [1.073, 3.748, 7.807], [0.381, 2.865, 8.961], [3.674, 9.359, 5.772], [8.934, 4.565, 10.787], [3.021, 3.514, 5.944], [7.716, 9.342, 12.944], [0.8, 4.905, 5.483], [5.028, 5.793, 12.857], [9.4, 9.77, 18.737], [3.673, 3.294, 13.77], [0.868, 6.426, 6.051], [6.602, 7.145, 10.656], [1.425, 3.586, 6.232], [3.498, 0.993, 8.573], [4.831, 1.484, 5.877], [4.603, 10.494, 7.943], [5.231, 5.086, 11.408], [6.742, 6.724, 6.86], [9.913, 8.779, 6.792], [4.023, 2.496, 8.175], [3.412, 0.661, 10.167], [9.794, 5.899, 11.066], [4.167, 9.555, 16.808], [0.609, 7.81, 15.906], [6.857, 8.356, 7.103], [7.734, 9.577, 10.369], [1.226, 7.088, 12.65], [9.691, 3.61, 9.737], [7.52, 4.817, 10.073], [1.055, 6.288, 7.669], [2.632, 7.898, 12.812], [8.671, 9.54, 11.666], [1.317, 7.613, 8.559], [10.384, 0.812, 13.019], [0.813, 2.128, 5.828], [9.836, 8.456, 11.446], [2.126, 0.716, 7.721], [4.571, 2.13, 14.467], [4.532, 4.633, 13.862], [6.137, 9.443, 6.107], [9.088, 7.08, 14.079], [1.312, 7.238, 10.105], [3.852, 10.086, 11.313], [0.7, 3.751, 12.432], [2.671, 9.026, 11.634], [5.452, 5.758, 7.23], [9.844, 3.594, 13.329], [3.242, 7.932, 6.439], [4.287, 6.706, 6.623], [5.136, 9.294, 10.806], [4.372, 2.923, 6.632], [5.309, 5.519, 8.837], [1.697, 2.658, 11.736], [9.395, 0.476, 11.808], [4.265, 1.684, 20.17], [7.753, 5.644, 18.764], [2.449, 3.106, 22.176], [4.199, 4.521, 22.662], [4.277, 5.634, 18.589], [9.313, 2.844, 20.053], [4.199, 9.768, 22.675], [5.954, 5.633, 22.381], [6.03, 8.147, 20.109], [9.448, 3.103, 22.18], [0.699, 4.518, 22.662], [2.479, 8.016, 20.138], [8.389, 5.327, 16.73], [2.449, 0.381, 22.379], [9.482, 8.192, 20.092], [4.198, 8.394, 24.147], [9.17, 3.377, 16.687], [7.695, 3.145, 24.134], [4.112, 0.074, 18.717], [2.707, 8.685, 14.234], [9.45, 1.852, 23.763], [2.448, 8.354, 22.192], [4.196, 3.149, 24.132], [0.7, 9.766, 22.675], [2.655, 0.412, 15.278], [7.737, 4.291, 20.459], [0.528, 1.744, 20.001], [0.703, 5.594, 18.976], [6.052, 9.528, 18.582], [7.701, 4.518, 22.665], [0.699, 5.952, 24.192], [7.68, 9.537, 20.556], [4.2, 0.71, 24.192], [5.946, 3.108, 22.178], [5.947, 8.356, 22.192], [0.72, 4.225, 20.527], [5.869, 0.579, 15.686], [0.7, 0.708, 24.193], [0.702, 3.147, 24.132], [5.333, 8.686, 14.601], [2.45, 7.099, 23.771], [4.155, 4.211, 20.443], [7.705, 5.952, 24.195], [9.449, 0.375, 22.384], [5.951, 0.381, 22.381], [4.291, 6.364, 16.748], [7.754, 7.005, 20.308], [0.81, 5.207, 16.748], [0.67, 6.999, 20.454], [9.45, 5.631, 22.377], [9.447, 8.352, 22.19], [4.199, 5.954, 24.191], [5.859, 2.954, 20.019], [7.698, 9.766, 22.677], [5.95, 1.856, 23.762], [8.824, 1.892, 18.146], [2.486, 2.794, 20.038], [7.556, 1.698, 20.333], [0.712, 9.508, 20.548], [2.45, 1.857, 23.761], [4.233, 9.486, 20.481], [2.448, 5.633, 22.376], [2.382, 4.131, 18.484], [4.006, 3.267, 16.756], [7.647, 0.315, 18.873], [7.7, 0.707, 24.197], [9.451, 7.099, 23.771], [0.7, 8.394, 24.147], [5.951, 7.102, 23.772], [4.335, 6.965, 20.173], [7.695, 8.393, 24.148], [5.854, 1.582, 18.16], [0.591, 2.544, 16.643], [5.62, 2.322, 16.292], [2.008, 3.659, 16.538], [9.556, 6.816, 18.536], [1.315, 1.218, 12.39], [9.817, 6.304, 15.677], [2.491, 1.382, 18.473], [3.87, 6.902, 12.683], [6.119, 6.904, 18.405], [2.407, 6.596, 18.69], [6.026, 4.342, 18.537], [7.288, 7.905, 14.169], [7.334, 7.992, 16.16], [9.533, 4.218, 18.58], [4.266, 0.194, 12.766], [5.407, 8.0, 16.621], [2.402, 9.362, 18.676], [6.399, 6.335, 13.442], [10.565, 10.047, 14.012], [9.795, 4.366, 14.755], [0.802, 0.156, 18.773], [2.338, 3.563, 14.694], [0.559, -0.094, 16.82], [1.21, 9.495, 15.386], [7.306, 2.971, 15.986], [4.318, -0.121, 14.647]]}, "run_times": ["melt and quench of 2 cells with the learned potential PET-MAD, 64 runs (170 atoms): 2,131 to 8,545 s each on 4 vCPUs (AMD EPYC, Intel Xeon).", "r²SCAN relaxation, 128 runs (170 atoms): 104 to 881 s each on 16 vCPUs (AMD EPYC, Intel Xeon).", "HSE06 single point, 3 runs (170 atoms): 659 to 1,040 s each on 16 vCPUs (AMD EPYC, Intel Xeon)."]}